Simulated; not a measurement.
{"formula": "Ti4TaIr5", "space_group": "P4/mmm", "property": "plasma frequency and Fermi velocity", "method": {"name": "r²SCAN", "program": "The DFT code and BoltzTraP2 26.3.1", "known_error": "In our tests on 28 metals, its plasma frequencies missed the measured ones by 13% in the median and were mostly too high, most of all in the magnets Fe and FeSn, at 1.7 and 2.6 times the measured."}, "notes": ["BoltzTraP2 interpolated the bands from 867 irreducible k-points. The sums over the Fermi surface are at 300 K, without spin–orbit coupling. The plasma frequency is Drude's, unscreened. All electrons are taken to have one mean free path λ, which isn't calculated. Correlations that make electrons heavier are left out."], "values": {"plasma_frequency_eV": 5.02, "rms_fermi_velocity_1e5_m_per_s": 4.32, "resistivity_times_mean_free_path_1e-16_ohm_m2": 9.6, "lowest_plasma_frequency_eV": 4.53, "highest_plasma_frequency_eV": 5.24, "resistivity_times_mean_free_path_along_best_axis_1e-16_ohm_m2": 8.5, "resistivity_times_mean_free_path_along_worst_axis_1e-16_ohm_m2": 13.0}, "structure": {"cell": {"a": 2.916, "c": 17.699}, "sites": [["Ti", "2g", 0, 0, 0.2045], ["Ti", "2g", 0, 0, 0.4011], ["Ta", "1a", 0, 0, 0], ["Ir", "1d", 0.5, 0.5, 0.5], ["Ir", "2h", 0.5, 0.5, 0.11], ["Ir", "2h", 0.5, 0.5, 0.3005]], "relaxed_in": "r²SCAN", "starting_structure": "a calculated one from the Alexandria database"}, "ground_state": {"method": "r²SCAN", "program": "dft", "energy_above_hull_meV_per_atom": 33, "magnetic_order": "none"}, "notes_on_the_results": {"notes": ["The plasma frequency is 5.24 eV in the ab plane and 4.53 along c, with a root mean square of 5.02. On their own k-mesh, these sums have 0.78 states per eV and atom at the Fermi level.", "The resistivity times λ is 8.50 × 10⁻¹⁶ Ω m² in the ab plane and 13.0 along c, with a harmonic mean of 9.60."]}, "run_times": {"this_property": ["r²SCAN single point with band energies (10 atoms, 392 k-points, bands at 63 k-points): 22 s on 4 vCPUs (AMD EPYC).", "r²SCAN single point with band energies, 6 runs (10 atoms, 392 k-points): from 13 s (bands at 156 k-points) to 31 s (bands at 867 k-points) on 16 vCPUs, summing to 2.0 min.", "BoltzTraP2, band interpolation and Boltzmann transport, 4 runs (10 atoms): from 12 s (16 bands, 156 irreducible k-points) to 18 s (16 bands, 867 irreducible k-points) on 4 vCPUs (AMD EPYC), summing to 58 s.", "Together these used 37 vCPU-minutes."]}}